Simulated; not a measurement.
{"formula": "Zr6Zn5Ga", "space_group": "Immm", "property": "electric field gradients and quadrupole couplings", "method": {"name": "r²SCAN", "program": "dft", "known_error": "In our tests on 74 crystals, 83 quadrupole couplings of various elements lay typically 10% from the measured ones, and within 25% four times in five, though small ones can be far off."}, "notes": ["The gradients are for atoms at rest. Vzz is the tensor's principal value of largest size. A coupling is the size of eQVzz/h, for the isotope's tabulated quadrupole moment Q (Stone, IAEA, INDC(NDS)-0833, 2021). A site's number counts its element's sites in the structure's order."], "caution": "Some of these results are doubtful; see the notes after them.", "values": {"sites": {"Zr1": {"Vzz_1e21_V_per_m2": -0.38, "asymmetry": 0.1, "isotope": "91Zr", "quadrupole_coupling_size_MHz": 1.62, "highest_NQR_line_MHz": 0.485}, "Zr2": {"Vzz_1e21_V_per_m2": 0.32, "asymmetry": 0.03, "isotope": "91Zr", "quadrupole_coupling_size_MHz": 1.35, "highest_NQR_line_MHz": 0.404}, "Zn1": {"Vzz_1e21_V_per_m2": 2.08, "asymmetry": 0.14, "isotope": "67Zn", "quadrupole_coupling_size_MHz": 6.12, "highest_NQR_line_MHz": 1.83}, "Zn2": {"Vzz_1e21_V_per_m2": 0.09, "asymmetry": 0.65, "isotope": "67Zn", "quadrupole_coupling_size_MHz": 0.258, "highest_NQR_line_MHz": 0.072}, "Zn3": {"Vzz_1e21_V_per_m2": -1.0, "asymmetry": 0.21, "isotope": "67Zn", "quadrupole_coupling_size_MHz": 2.94, "highest_NQR_line_MHz": 0.874}, "Ga": {"Vzz_1e21_V_per_m2": 0.18, "asymmetry": 0.51, "Vzz_axis": "along a", "isotope": "69Ga", "quadrupole_coupling_size_MHz": 0.736, "highest_NQR_line_MHz": 0.383}}}, "structure": {"cell": {"a": 4.694, "b": 6.688, "c": 14.083}, "sites": [["Zr", "4g", 0, 0.2491, 0], ["Zr", "8l", 0, 0.2504, 0.3334], ["Zn", "2b", 0, 0.5, 0.5], ["Zn", "4i", 0, 0, 0.1671], ["Zn", "4j", 0.5, 0, 0.3302], ["Ga", "2c", 0.5, 0.5, 0]], "relaxed_in": "r²SCAN", "starting_structure": "a calculated one from the Alexandria database"}, "ground_state": {"method": "r²SCAN", "program": "dft", "energy_above_hull_meV_per_atom": 34, "magnetic_order": "none"}, "notes_on_the_results": {"notes": ["At Ga, a coarser mesh of k-points changes the gradient by 8%.", "By Löwdin's projections, Ga's p orbital along the axis of Vzz holds 0.98 electrons, and the two across it 0.97 each on average. These counts move charge from anions to cations, so they compare only between sites with like neighbours, and to about 0.03 electron. In our tests an imbalance of under 0.2 electron followed the gradient poorly.", "At Zr1, Zr2, Zn1, Zn2 and Zn3, a coarser mesh of k-points may change the gradient by up to a quarter, or by 0.04 × 10²¹ V/m² where it is small."]}, "run_times": {"this_property": ["r²SCAN single point with electric field gradients, 2 runs (12 atoms): 11 s (432 k-points) and 19 s (960 k-points) on 16 vCPUs (AMD EPYC).", "r²SCAN single point (12 atoms, 432 k-points): 16 s on 16 vCPUs (AMD EPYC).", "Together these used 12 vCPU-minutes."]}}